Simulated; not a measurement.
{"material": "amorphous Si₅₄La₄₀B₆ oxynitride with 35% N", "nominal_atomic_percent": {"B": 2.39, "La": 15.96, "N": 21.04, "O": 39.07, "Si": 21.54}, "how_its_cells_were_made": "The learned potential PET-MAD-S 1.6 cooled 6 melts of about 101 atoms (starting temperature 3900 to 4500 K) at 110 to 120 K/ps, with its pressure corrected to DFT's, to 45% of their starting temperature, and then to 300 K in a few ps. VASP, in r²SCAN+rVV10 without spin, then relaxed each glass's atoms and volume at 0 K. Springs kept the hot anions from pairing. So fast a quench leaves more disorder than a real glass has, and the composition may really crystallise or unmix.", "cell": "Number 6 of 6. One cell's values scatter about the glass's.", "atoms_in_the_cell": {"B": 3, "La": 16, "N": 21, "O": 39, "Si": 21}, "structure": {"method": "A learned potential's quench, last relaxed in r²SCAN+rVV10 by our DFT code.", "cubic_cell_side_angstrom": 11.143, "positions_angstrom": {"B": [[3.19, 2.24, 7.73], [10.55, 7.96, 2.08], [8.57, 0.36, 0.46]], "La": [[3.41, 4.02, 0.3], [2.46, 0.64, 9.94], [2.12, 9.13, 4.27], [4.14, 3.24, 4.46], [2.12, 8.34, 0.66], [4.84, 10.1, 7.21], [0.68, 4.96, 2.55], [6.64, 0.42, 3.69], [5.61, 6.08, 7.48], [6.97, 3.31, 1.28], [6.23, 6.69, 10.99], [10.02, 0.0, 4.27], [9.6, 7.74, 5.42], [0.64, 9.01, 8.0], [9.84, 1.57, 8.33], [8.93, 3.72, 4.94]], "N": [[7.69, 6.14, 8.72], [7.81, 0.22, 10.32], [7.12, 7.35, 4.21], [0.07, 9.22, 2.49], [2.34, 2.53, 6.56], [10.83, 2.2, 10.94], [4.45, 8.47, 0.25], [6.67, 8.4, 1.71], [2.38, 6.08, 4.28], [0.8, 4.83, 10.97], [3.89, 8.15, 2.87], [5.01, 10.8, 9.74], [8.59, 1.39, 1.41], [2.81, 0.14, 3.01], [9.53, 10.36, 0.47], [0.13, 0.86, 2.23], [6.01, 2.38, 10.19], [5.03, 2.03, 2.76], [3.46, 2.85, 8.97], [0.12, 7.0, 1.32], [7.41, 8.12, 6.82]], "O": [[9.77, 6.47, 10.28], [9.83, 7.65, 7.74], [8.1, 8.66, 9.57], [6.58, 4.99, 5.53], [3.4, 1.49, 0.69], [2.56, 10.31, 6.16], [3.44, 0.87, 7.55], [7.89, 4.93, 11.1], [9.27, 7.58, 2.56], [9.68, 4.07, 9.33], [1.08, 10.39, 0.18], [10.76, 3.0, 6.37], [0.73, 3.17, 8.67], [8.11, 2.56, 6.93], [9.94, 10.39, 8.86], [8.3, 9.65, 3.69], [10.89, 5.65, 4.79], [2.88, 9.44, 9.35], [6.51, 0.82, 7.98], [5.3, 4.89, 0.97], [1.42, 5.04, 6.76], [7.49, 4.8, 3.16], [6.04, 9.86, 5.18], [1.13, 0.85, 4.86], [0.83, 0.47, 7.62], [1.99, 2.83, 3.19], [10.65, 9.66, 5.79], [5.7, 3.38, 7.59], [8.45, 1.64, 4.39], [4.9, 7.73, 5.95], [5.14, 8.15, 8.85], [4.95, 4.93, 9.52], [2.9, 5.84, 1.78], [1.05, 7.58, 6.05], [10.14, 3.36, 2.41], [5.78, 1.74, 5.6], [4.94, 5.61, 3.62], [5.06, 10.6, 1.89], [1.01, 7.43, 9.95]], "Si": [[4.46, 9.22, 9.91], [1.94, 0.72, 6.43], [11.06, 10.48, 1.31], [6.38, 8.28, 5.5], [10.19, 2.06, 1.41], [8.88, 10.02, 10.02], [7.81, 8.3, 2.9], [8.73, 5.33, 9.79], [4.04, 0.81, 2.05], [6.57, 2.13, 6.96], [6.28, 0.77, 9.71], [0.99, 3.5, 7.05], [3.58, 6.49, 3.14], [1.22, 6.07, 5.49], [8.27, 7.68, 8.22], [5.09, 3.33, 9.14], [11.14, 3.63, 10.12], [1.56, 1.25, 3.24], [5.06, 8.91, 1.78], [0.12, 6.4, 10.85], [6.54, 5.72, 4.07]]}}, "density": {"method": "The volume that VASP's r²SCAN+rVV10 gave after the learned potential's quench.", "known_error": "It was 4% from the measured density (root mean square) in 45 oxide glasses and dense films.", "g_per_cm3": 4.52}, "thermal_conductivity": {"method": "Calculated by the harmonic theory of Allen and Feldman, in r²SCAN+rVV10 without spin, by our plane-wave PAW DFT code. That relaxed the cell's atoms again at its volume, to 0.003 eV/Å, and found its force constants by perturbation theory, at 500 eV and Γ. They were interpolated to 4×4×4 wavevectors, with the long-ranged forces of the Born charges. A mode's diffusivity sums its couplings to the others by the heat flux, and we gave that sum's delta function a Gaussian's standard deviation of 1.3 meV, which is four spacings of the lower half of the modes. The modes have Bose–Einstein statistics, and the structure is frozen at every temperature. Anharmonicity, the long free paths of sound waves, any electrons' heat and a film's interfaces are left out.", "known_error": "It usually reads low, and it failed its check on films. For about 55 bulk oxide glasses at room temperature, it gave a median 0.8 of the measured value, and 0.65 to 1.1 for eight in ten. About a quarter of those were measured as diffusivities, which we multiplied by our own heat capacities. For 19 oxide and nitride films the median was 0.8 too, but that range was 0.5 to 1.6, and it predicted the changes between one laboratory's films no better than assuming none. In–Zn and In–Ga–Zn oxides read 0.45 to 0.75, and no oxide of Hf or Zr could be checked. Other temperatures are nearly unchecked, and the cold values can be much lower still, as Si₃N₄'s was at 100 K.", "at_300_k_w_per_m_k": 0.682, "along_x_y_and_z_at_300_k_w_per_m_k": [0.66, 0.672, 0.713], "by_temperature_w_per_m_k": {"100 K": 0.348, "150 K": 0.473, "200 K": 0.564, "250 K": 0.632, "300 K": 0.682, "400 K": 0.748, "500 K": 0.788, "600 K": 0.813}}, "dielectric_response": {"method": "Perturbation theory in r²SCAN+rVV10 by our DFT code, on a shifted 2×2×2 mesh, with the ions' part from the harmonic modes at Γ. One soft mode can dominate that part in a cell.", "known_error": "These weren't themselves checked against measurements. In 356 oxide cells both constants were a median 2% above those of a method in VASP, whose static constant erred by about 25% against measured oxides. That one was 1.6 to 1.8 times too high for five of nine films with much La or Zr, and only 0.4 to 0.6 of the four highest measured constants, those of Nb₂O₅, SrTa₂O₆, LaLuO₃ and a bismuth borate.", "electronic_dielectric_constant": 3.77, "static_dielectric_constant": 13.9, "mean_born_charges_e": {"B": 2.0, "La": 4.0, "N": -2.48, "O": -2.2, "Si": 3.23}}, "run_times": ["r²SCAN+rVV10 relaxation, perturbation theory with a field and Allen–Feldman sums in our DFT code (100 atoms): 512 s on 16 vCPUs (AMD EPYC)."]}